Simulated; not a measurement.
{"formula": "TlPbRhF6", "space_group": "P-31c", "property": "band gap", "method": {"name": "HSE06, without phonons or spin–orbit coupling, but for the values that name the coupling", "program": "dft", "known_error": "In our tests on 13 compounds of Ru, Rh or Os without moments, to which it gave under 2.3 eV, HSE06's gap was always wider than the measured one, by 0.35 eV on average."}, "notes": ["If this gap lies between the filled and the empty d levels of Rh, excitations within that shell can absorb light far below it.", "HSE06's band edges were sought on its k-mesh, at points where the ground state's bands lie at or near their edges, and where its own levels pointed to a narrower gap. So a place that symmetry doesn't fix is usually taken from those bands, and is only rough.", "The change that spin–orbit coupling makes to the gap is from HSE06 made self-consistent with it.", "In our tests on five halides of Tl or Pb, HSE06's gap with the coupling was 0.4 to 1.0 eV narrower than the measured one.", "Coordinates of k are in the reciprocal axes of the conventional cell."], "structure": {"cell": {"a": 6.082, "c": 10.639}, "sites": [["Tl", "2b", 0, 0, 0], ["Pb", "2c", "1/3", "2/3", 0.25], ["Rh", "2d", "2/3", "1/3", 0.25], ["F", "12i", 0.0584, 0.3987, 0.6455]], "relaxed_in": "r²SCAN", "starting_structure": "a calculated one from the Alexandria database"}, "values": {"band_gap_eV": 3.88, "gap_type": "indirect, but nearly direct", "valence_top_at": "near k = (0.25, 0, 0)", "conduction_bottom_at": "M", "least_direct_gap_eV": 3.89, "least_direct_gap_at": "M", "band_gap_with_spin_orbit_eV": 3.74, "least_direct_gap_with_spin_orbit_eV": 3.77}, "ground_state": {"method": "r²SCAN", "program": "dft", "energy_above_hull_meV_per_atom": 59, "band_gap_eV": 2.29, "band_gap_with_spin_orbit_eV": 2.17, "magnetic_order": "none"}, "notes_on_the_results": {"notes": ["At their nearest, the two edges' k-points lie 0.30 Å⁻¹ apart."]}, "run_times": {"this_property": ["HSE06 single point with band energies, 2 runs (18 atoms): 25 s (12 k-points, bands at 2 k-points) and 46 s (48 k-points, bands at 3 k-points) on 16 vCPUs (Intel Xeon).", "HSE06+SOC single point with band energies (18 atoms, 12 k-points, bands at 2 k-points): 1.7 min on 32 vCPUs (Intel Xeon).", "Together these used 73 vCPU-minutes."]}}